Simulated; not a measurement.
{"formula": "Co2Mn(PO4)2", "space_group": "P2_1/c", "property": "band gap", "method": {"name": "HSE06, without phonons or spin–orbit coupling", "program": "dft", "known_error": "In our tests on 44 magnetic insulators of 3d metals, HSE06 missed the measured gap, mostly an edge of absorption, by 0.7 eV on average, and was usually too wide."}, "notes": ["Whether the gap is direct is judged in the zone of the magnetic cell, which is twice as large as the crystal's primitive cell and folds its bands.", "Excitations within a partly filled d shell can absorb light far below this gap.", "The remaining notes are on the crystal's structure and ground state.", "r²SCAN+U can choose the wrong magnetic order, or give one to a crystal that really has none."], "values": {"band_gap_eV": 4.51, "gap_type": "direct", "least_direct_gap_eV": 4.51, "sizes_of_the_largest_moments_within_atomic_spheres_μB": {"Mn": 4.25, "Co": 2.57}}, "structure": {"cell": {"a": 5.078, "b": 8.545, "c": 8.906, "beta": 120.69}, "sites": [["Co", "4e", 0.0245, 0.1377, 0.614], ["Mn", "2a", 0, 0, 0], ["P", "4e", 0.334, 0.6966, 0.299], ["O", "4e", 0.1814, 0.6398, 0.7425], ["O", "4e", 0.1778, 0.5826, 0.1417], ["O", "4e", 0.2771, 0.6451, 0.4446], ["O", "4e", 0.3229, 0.2005, 0.1373]], "relaxed_in": "r²SCAN+U (U = 2.3 eV on Co and 1.7 eV on Mn)", "starting_structure": "a guess, made by putting other elements into another crystal's structure, and relaxing or resizing it with learned potentials"}, "ground_state": {"method": "r²SCAN+U", "program": "dft", "energy_above_hull_meV_per_atom": 0, "band_gap_eV": 3.23, "magnetic_order": "antiferromagnetic"}, "run_times": {"this_property": ["HSE06 single point with band energies (52 atoms, 12 k-points, bands at 6 k-points, spin-polarised): 78 s on 32 vCPUs (AMD EPYC)."]}}